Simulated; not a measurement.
{"formula": "Ba2CaCu2CdO6", "space_group": "P4/mmm", "property": "relaxed structure and formation energy", "method": {"name": "r²SCAN", "program": "dft", "known_error": "On oxides and halides in our tests, it missed measured formation enthalpies by 0.07 eV per atom and volumes by 1% on average. Its competing phases and elements may have used any of our builds. Put on one zero, their energies agreed within 0.13 meV per atom in nine of ten, but about one magnetic run in fifty ended in another state."}, "notes": ["A learned potential took the relaxation's first steps, and DFT finished it. No distortion of lower symmetry was looked for, except any that an order of spins or orbitals brings, so the crystal may be unstable against one.", "The hull is built from a list of measured and predicted phases of these elements, in the same method. Most of those were relaxed by a learned potential and then loosely by DFT, which in a few left the potential's cell as it was.", "In our tests the cohesive energies of 22 transition metals missed by 0.4 eV per atom on average, and a compound carries its elements' errors in proportion.", "A label such as O1 counts that element's sites, in the structure's order.", "Our list of phases has no other structure of this formula, so none was compared.", "Its gap is called direct or indirect in the zone of the magnetic cell, which is twice as large as the crystal's primitive cell and folds its bands.", "r²SCAN can choose the wrong magnetic order, or give one to a crystal that really has none."], "caution": "Some of these results are doubtful; see the notes after them.", "structure": {"cell": {"a": 3.859, "c": 12.878}, "sites": [["Ba", "2g", 0, 0, 0.2695], ["Ca", "1a", 0, 0, 0], ["Cu", "2h", 0.5, 0.5, 0.1166], ["Cd", "1d", 0.5, 0.5, 0.5], ["O", "2h", 0.5, 0.5, 0.3475], ["O", "4i", 0, 0.5, 0.121]], "relaxed_in": "r²SCAN", "before_relaxation": {"source": "a calculated one from the Alexandria database", "space_group": "P4/mmm", "cell": {"a": 3.902, "c": 13.084}, "sites": [["Ba", "2g", 0, 0, 0.2693], ["Ca", "1a", 0, 0, 0], ["Cu", "2h", 0.5, 0.5, 0.1142], ["Cd", "1d", 0.5, 0.5, 0.5], ["O", "2h", 0.5, 0.5, 0.3473], ["O", "4i", 0, 0.5, 0.1206]]}}, "values": {"formation_energy_eV_per_atom": -1.914, "energy_above_hull_meV_per_atom": 80, "cohesive_energy_eV_per_atom": 4.59, "band_gap_eV": 0.29, "gap_is_direct": false, "least_direct_gap_eV": 0.81, "density_g_per_cm3": 5.63, "volume_Å3_per_atom": 15.98, "magnetic_order": "antiferromagnetic", "kind_of_order_is_decided_in_this_method": true, "net_moment_μB_per_formula_unit": 0.0, "dimensions_of_bonding": 3, "is_polar": false, "nearest_neighbours_Å": {"Cu–O": 1.93, "Cd–O": 1.96, "Ca–O": 2.48, "Ba–O": 2.72}, "neighbours": {"Ba": "8 O (4 at 2.72 and 4 at 2.91 Å)", "Ca": "8 O at 2.48 Å [CaO₈ cube]", "Cu": "4 O at 1.93 Å [CuO₄ square]", "Cd": "2 O at 1.96 Å (180° apart)", "O1": "1 Cd at 1.96 Å and 4 Ba at 2.91 Å", "O2": "2 Cu at 1.93 Å (177° apart), 2 Ca at 2.48 Å and 2 Ba at 2.72 Å"}, "shortest_distances_of_other_pairs_Å": {"Cu–Cu": 3.0, "Ca–Cu": 3.11, "Ba–Cu": 3.36, "Ba–Ca": 3.47, "Ba–Ba": 3.86, "Ca–Ca": 3.86, "Cd–Cd": 3.86}, "lowest_mixture_of_other_formulas": [{"formula": "BaCuO2", "space_group": "Cmcm", "share_of_atoms": 0.667, "formation_energy_eV_per_atom": -1.864, "structure_is_from": "the Materials Project"}, {"formula": "Ca3Cd2O5", "space_group": "C2/m", "share_of_atoms": 0.167, "formation_energy_eV_per_atom": -2.449, "structure_is_from": "OQMD"}, {"formula": "Ca2Cd3O5", "space_group": "C2/m", "share_of_atoms": 0.167, "formation_energy_eV_per_atom": -2.057, "structure_is_from": "OQMD"}], "energy_above_that_mixture_meV_per_atom": 80}, "notes_on_the_results": {"notes": ["Through its 8 O, Ba shares faces with 4 Ba and 1 Ca, edges with 4 Cu, and corners with 4 Ba and 4 Ca. Through its 8 O, Ca shares faces with 2 Ba, edges with 4 Ca and 8 Cu, and corners with 8 Ba. Through its 4 O, Cu shares edges with 4 Ba and 4 Ca, and corners with 4 Cu (Cu–O–Cu 177°). That count leaves out Cd.", "The formation energy is relative to bcc Ba, fcc Ca, fcc Cu, hcp Cd and O₂ molecules.", "Without a U, the gap in r²SCAN of a compound with moments on an open d shell can be several times too narrow."]}, "run_times": {"relaxation_and_ground_state": ["The learned potential PET-MAD, first guess at the structure, which DFT may not use (12 atoms): 12 s on 4 vCPUs (AMD EPYC).", "r²SCAN single point, 10 runs: from 15 s (12 atoms, 50 k-points, spin-polarised) to 37 s (24 atoms, 64 k-points, spin-polarised, light settings) on 4 vCPUs (Intel Xeon), summing to 4.4 min.", "r²SCAN single point, 7 runs (spin-polarised): from 16 s (24 atoms, 100 k-points) to 22 s (24 atoms, 64 k-points, light settings) on 16 vCPUs (Intel Xeon), summing to 2.3 min.", "r²SCAN relaxation, 2 runs (spin-polarised): 17 s (12 atoms, 196 k-points, 5 steps) and 23 s (24 atoms, 100 k-points, 4 steps) on 16 vCPUs (Intel Xeon).", "r²SCAN single point, 5 runs (spin-polarised): from 23 s (12 atoms, 50 k-points) to 2.0 min (12 atoms, 486 k-points) on 16 vCPUs (Intel Xeon), summing to 5.7 min.", "r²SCAN relaxation, 3 runs (spin-polarised): from 3.1 min (12 atoms, 196 k-points, 5 steps) to 5.3 min (12 atoms, 196 k-points, 8 steps) on 16 vCPUs (Intel Xeon), summing to 13 min.", "r²SCAN single point with band energies, 5 runs (24 atoms, 100 k-points, spin-polarised): from 10 s (bands at 7 k-points) to 35 s (bands at 60 k-points) on 16 vCPUs, summing to 1.8 min.", "Together these used 6.5 vCPU-hours."]}}